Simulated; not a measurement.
{"formula": "CdCr2S4", "space_group": "Fd-3m", "property": "relaxed structure and ground state", "method": {"name": "OFR2", "program": "VASP 6.6.1", "in_general": "The crystal is relaxed with density functional theory in VASP, a plane-wave PAW code, using OFR2, a meta-GGA functional that takes the density's Laplacian in place of the orbitals' kinetic energy, with spin. DFT starts from a learned potential's guess (PET-MAD or PET-OMat) where that lies near the starting structure, and from the starting structure too where the guess goes far. A few collinear magnetic orders are tried wherever a moment survives, and the relaxation keeps the starting symmetry unless such an order lowers it. All this is at 0 K, for perfectly ordered crystals, without zero-point energy, spin–orbit coupling, a Hubbard U or long-range dispersion forces. VASP gives the energies, forces and stresses, and our own optimiser moves the atoms and the cell, with the stress corrected for the finite cutoff. In our tests 14 of 17 magnets with up to four atoms gave a result, for 4 to 38 core-hours each, and most larger ones hadn't after three hours on 16 CPUs. Its stress missed its energy's slope by enough to move the volumes of elemental H, Mn and Fe by 4 to 5%, and its forces on Zr were noisy by up to 0.08 eV/Å. Two elements that it doesn't take here converged in it to energies that seem too low by over 0.1 eV per atom, and a compound could do the same.", "caveats": ["In our tests this functional took one or more elements, which it isn't run on, to energies that seem too low by over 0.1 eV per atom. A compound could do the same."]}, "structure": {"origin_choice": 2, "cell": {"a": 10.206}, "sites": [["Cd", "8a", 0.125, 0.125, 0.125], ["Cr", "16d", 0.5, 0.5, 0.5], ["S", "32e", 0.2654, 0.2654, 0.2654]], "relaxed_in": "OFR2", "starting_structure": "a measured one from the Crystallography Open Database", "before_relaxation": {"space_group": "Fd-3m", "origin_choice": 2, "cell": {"a": 10.217}, "sites": [["Cd", "8a", 0.125, 0.125, 0.125], ["Cr", "16d", 0.5, 0.5, 0.5], ["S", "32e", 0.2643, 0.2643, 0.2643]]}}, "values": {"volume_Å3_per_atom": 18.98, "density_g_per_cm3": 4.31, "formation_energy_eV_per_atom": -0.862, "band_gap_eV": 0.79, "least_direct_gap_eV": 1.03, "magnetic_order": "ferromagnetic", "net_spin_moment_μB_per_formula_unit": 6.0, "largest_atomic_spin_moment_μB": 2.69}, "measured": ["Measured at an unlisted temperature: a = 10.217 Å (Physik (Berlin) 180, 244, 1992; COD 1541138). The relaxed volume is 0.3% smaller. In the measured cell, the relaxed fractional coordinates put every atom within 0.02 Å of its measured place."], "notes_on_the_results": {"notes": ["Relaxed CdCr₂S₄: space group Fd-3m, 14 atoms in the primitive cell, 18.98 Å³ per atom, 4.31 g/cm³", "Neighbours: Cd has 4 S at 2.48 Å [CdS₄ tetrahedron]. Cr has 6 S at 2.40 Å [CrS₆ octahedron, angles 82 to 98°]. S has 3 Cr at 2.40 Å and 1 Cd at 2.48 Å. The shortest Cr–Cr distance is 3.61 Å.", "Formation energy: −0.862 eV per atom, from hcp Cd (space group P6_3/mmc), antiferromagnetic bcc Cr (space group Im-3m) and orthorhombic S₈ (space group Fddd).", "Magnetism: ferromagnetic, with a net moment of 6.00 μB per formula unit (μ₀M = 0.526 T). The moments within atomic spheres, whose radii are about 0.4 of each atom's shortest bond and so grow with it, are Cr 2.69, S −0.04 μB.", "This is the lowest state found from six collinear starts. On the structure relaxed from parallel spins, rougher runs with fewer k-points give the states these energies in meV per Cr, by the share of Cr–Cr pairs that are opposed: parallel, 0; 1/4 at 3.61 Å and half at 6.25 Å, +3.1; 1/3 at 3.61 Å and 2/3 at 6.25 Å, +6.0; 2/3 at 3.61 Å and 1/3 at 6.25 Å, +24. With each relaxed and with the full k-points, the best other state lies 3.7 meV per Cr higher. The gap depends on that small lead: on the k-points of the final runs in OFR2, the opposed order at +3.7 meV per Cr has a gap about 0.6 eV wider than this one's. The list leaves out further states, from +34 up.", "Band gap (OFR2): 0.79 eV, from the top of the valence bands at a point near k = (0.56, 0.56, 0) in the majority spin to the bottom of the conduction bands at Γ in the other. The least direct gap within one spin is 1.03 eV, at Γ. Here k is in the reciprocal axes of the conventional cell."]}, "run_times": {"this_calculation": ["VASP, OFR2 single point, 6 runs (14 atoms): from 1.7 min (16 k-points, spin-polarised, light settings) to 6.5 min (4×4×4 k-mesh, spin-polarised) on 4 vCPUs, summing to 21 min.", "VASP, OFR2 single point, 4 runs (28 atoms, 32 k-points, spin-polarised): from 4.2 min (light settings) to 20 min on 16 vCPUs (Intel Xeon), summing to 34 min.", "The learned potential PET-OMat, finite-difference Hessian to precondition DFT's relaxation, 2 runs: 10 s (14 atoms) and 12 s (28 atoms) on 4 vCPUs.", "VASP, OFR2 relaxation, 2 runs (spin-polarised): 19 min (14 atoms, 4×4×4 k-mesh, 3 steps) and 35 min (28 atoms, 16 k-points, 4 steps) on 16 vCPUs.", "VASP, OFR2 single point with band energies (14 atoms, 4×4×4 k-mesh, bands at 43 k-points, spin-polarised): 5.0 min on 16 vCPUs (Intel Xeon).", "Together these used 26 vCPU-hours."]}}